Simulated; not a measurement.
{"material": "amorphous SiO₂/largely crystalline HfO₂ with an oxide layer of 50% Mo and 50% P", "family": "dipole layers between amorphous silica and largely crystalline hafnia", "design": {"dopant": "Mo", "codopant": "P", "share": 50}, "added_cations_1e14_per_cm2": {"Mo": 3.63, "P": 3.63}, "method": "Learned potentials made this structure. NEP89 quenched the two films, and PET-MAD relaxed them, and then, with every mass set to 25 u, melted the middle of the stack at 5000 K, held it at 3200 K for 4.5 ps, cooled it to 1400 K in 9 ps and then to 100 K, and relaxed it. r²SCAN at 500 eV (PAW, Γ point, dipole correction) then relaxed it for up to 12 steps, towards 0.12 eV/Å. Atoms tagged 0 stayed where the potentials put them, and those tagged 2 moved as one body. The undoped stacks' and crystalline oxides' values were calculated beforehand in the DFT code, with the same PAW files. A threshold shift is the vacuum step of a blank, which is the same stack with a layer of HfO₂, less this stack's. In trials with P alone, no chain of bonds joined the silica to the hafnia in 3 of 16 cells. The shift of such a cell is that of two separate faces with the oxide between them, and not of a bonded gate stack.", "check_against_measurements": "This method missed its check: for six elements, differences between mean shifts were 0.32 V off, where 0.25 was allowed and predicting no change gives 0.44. That supports a large change's direction, and not its size. The other quantities are unchecked. No measured shift was compared for Mo. No measured shift was compared for P.", "limits": "There is no silicon channel, gate metal or fixed charge, and the layer was put at the interface by hand. The potentials have no explicit long-range electrostatics. PET-MAD's energies favour large dipoles more than r²SCAN's do, so it probably exaggerates differences between layers. The slab's free faces can set its gap. The melt's height is fixed by an assumed volume for each oxide, which the added thickness mostly repeats.", "note": "This is one small glass. Its step scatters from glass to glass by 0.6 to 1.2 V, depending on the layer, so only the mean of many is a prediction. A state's shares are as the DFT code divides it among the atoms, and another division would give other shares.", "zero_of_the_shifts": "The blank only adds HfO₂ to HfO₂, which should shift nothing, yet its vacuum step lies 0.26 ± 0.05 V from that of the stack with no layer, for an unknown cause. So the zero of these shifts is unsure by about that much, and those from the blank were mostly more negative than the measured ones.", "threshold_shift_of_all_cells_V": {"mean": -0.335, "standard_error": 0.084, "cells": 124, "mean_from_the_stack_with_no_layer": -0.061}, "r2SCAN": {"vacuum_step_hafnia_less_silica_eV": -0.37, "slab_gap_eV": 1.749, "highest_filled_state_shares": {"Si": 0.0, "O": 0.95, "Hf": 0.05, "Mo": 0.0, "P": 0.0}, "lowest_empty_state_shares": {"Si": 0.02, "O": 0.39, "Hf": 0.0, "Mo": 0.59, "P": 0.0}, "threshold_shift_V": -1.324, "largest_force_left_eV_per_angstrom": 0.11, "dopants": {"Mo": {"effective_coordination_number": 4.01, "oxygen_bond_angstrom": 1.798, "share_of_its_oxygens_on_Si": 0.28, "share_of_its_oxygens_on_Hf": 0.39}, "P": {"effective_coordination_number": 3.91, "oxygen_bond_angstrom": 1.543, "share_of_its_oxygens_on_Si": 0.38, "share_of_its_oxygens_on_Hf": 0.38}}, "Si_O_Si_bridges": 42, "oxygens_on_one_Si": 12, "O_O_bonds": 0}, "structure_from_the_learned_potentials": {"cell_angstrom": [10.5, 10.5, 30.0], "elements": "Si O O O O O Si O O O O O Si Si O Si O O O Si O O O Si O Si Si Si O O Si Si O Si Si Si O O O Si Si O Si O O Si O O O O O Si O Si O O O O Si O Si O Si O O O O O O O O O O O O O O O Hf Hf O O O O O Hf Hf Hf Hf O O O O O O O Hf O Hf Hf O Hf O Hf Hf O O O O O Hf O O O O O O Hf O O O Hf O O Hf Hf O Hf O O Hf O Hf Hf O Hf O O O O O O Hf Hf Mo P O O P O O O P O O O O Mo P O Mo O O Mo O O O O O O O O O O", "tags": "110111110011111110000100100001110110001000001000001010101010001011100111111222121221212111212211212222212221112112122112121111122212212211122211111111111111111111111111111111", "positions_angstrom": [[0.989, 4.956, 11.314], [6.747, 3.359, 16.114], [5.498, 1.942, 7.576], [5.407, 7.376, 11.382], [10.035, 5.096, 10.668], [3.486, 7.85, 9.801], [2.446, 6.744, 9.218], [1.162, 1.689, 14.037], [8.62, 5.064, 6.476], [3.021, 6.167, 7.782], [3.53, 1.35, 12.492], [7.557, 4.122, 10.99], [4.867, 8.524, 10.331], [6.38, 3.534, 11.974], [3.522, 6.402, 12.965], [7.742, 3.713, 14.916], [5.201, 4.686, 11.91], [2.45, 4.68, 5.573], [6.457, 4.384, 7.805], [3.416, 8.642, 6.037], [3.221, 0.674, 7.216], [8.192, 5.87, 9.045], [1.993, 8.897, 6.833], [6.089, 3.212, 6.753], [4.523, 7.727, 15.398], [8.752, 9.887, 7.098], [2.376, 6.126, 6.267], [6.188, 8.374, 7.588], [5.011, 3.895, 5.75], [3.862, 1.606, 9.715], [2.172, 6.231, 13.829], [4.456, 1.129, 11.176], [9.232, 0.253, 5.798], [8.469, 5.378, 10.541], [10.035, 1.688, 14.092], [0.744, 7.982, 7.359], [3.233, 3.182, 7.568], [9.786, 8.64, 7.27], [1.052, 7.526, 8.892], [7.53, 5.58, 7.592], [8.826, 3.444, 6.377], [0.48, 1.343, 7.416], [0.002, 1.269, 5.856], [3.533, 9.895, 5.006], [2.252, 4.898, 14.762], [3.462, 3.5, 5.969], [7.404, 2.807, 5.906], [4.726, 8.61, 6.97], [8.807, 0.345, 8.417], [3.287, 2.171, 5.062], [1.29, 0.751, 11.302], [3.953, 1.818, 8.117], [1.144, 3.319, 11.548], [2.821, 0.724, 5.609], [1.616, 3.186, 16.44], [9.991, 2.781, 5.449], [5.765, 2.112, 11.452], [9.069, 2.975, 7.919], [4.989, 6.192, 12.426], [6.768, 6.92, 7.17], [9.789, 1.638, 8.476], [0.836, 6.633, 6.429], [2.741, 1.32, 13.915], [7.237, 9.408, 6.924], [4.721, 10.008, 10.989], [2.12, 5.554, 10.296], [9.171, 2.889, 14.749], [3.229, 7.18, 5.356], [1.272, 0.677, 5.095], [8.232, 6.665, 11.572], [6.97, 3.494, 13.473], [6.012, 8.579, 9.184], [1.602, 3.545, 19.234], [1.411, 6.95, 19.314], [9.026, 1.87, 21.263], [10.147, 5.315, 24.944], [2.09, 5.321, 24.984], [7.658, 3.573, 23.176], [1.668, 1.768, 18.105], [0.942, 0.065, 24.564], [6.713, 7.06, 19.508], [10.185, 3.564, 22.987], [2.092, 8.814, 24.984], [9.007, 5.457, 21.262], [4.892, 5.327, 24.925], [0.25, 0.341, 20.818], [3.523, 8.819, 23.449], [0.102, 3.386, 20.788], [2.602, 5.27, 19.712], [3.785, 8.842, 21.26], [4.894, 1.826, 24.927], [9.115, 7.32, 19.325], [10.184, 7.067, 22.988], [4.933, 7.071, 22.967], [8.305, 5.303, 15.016], [6.439, 1.604, 20.586], [8.775, 5.322, 23.472], [1.084, 5.23, 21.113], [8.775, 1.822, 23.471], [0.943, 7.067, 24.566], [7.66, 7.074, 23.176], [6.183, 0.075, 24.559], [4.892, 8.824, 24.923], [2.558, 8.677, 19.541], [0.944, 3.566, 24.566], [2.404, 0.067, 23.166], [4.932, 3.57, 22.971], [1.052, 5.804, 12.711], [6.73, 3.532, 19.007], [3.804, 5.322, 21.351], [6.185, 3.574, 24.559], [9.16, 3.762, 19.285], [6.397, 8.968, 20.952], [7.332, 5.324, 24.988], [1.192, 1.856, 21.494], [2.407, 3.57, 23.169], [10.148, 8.823, 24.943], [8.23, 1.871, 19.204], [4.286, 4.011, 19.178], [2.094, 1.816, 24.983], [0.982, 8.835, 20.942], [6.185, 7.074, 24.556], [6.34, 5.18, 21.025], [8.879, 8.521, 21.387], [5.183, 6.993, 20.86], [7.836, 5.288, 19.608], [3.968, 1.842, 21.305], [3.524, 1.819, 23.452], [7.335, 1.826, 24.994], [7.657, 0.076, 23.177], [5.306, 3.43, 20.806], [7.332, 8.826, 24.989], [3.523, 5.322, 23.451], [5.045, 0.206, 20.926], [2.404, 7.07, 23.164], [8.775, 8.825, 23.47], [10.354, 1.635, 19.237], [9.355, 8.976, 16.592], [8.578, 7.8, 14.346], [4.931, 0.072, 22.97], [10.152, 1.816, 24.94], [10.183, 0.063, 22.984], [0.004, 7.008, 20.875], [5.207, 3.031, 17.556], [7.506, 7.615, 12.966], [0.401, 1.906, 11.337], [6.128, 6.543, 13.576], [3.896, 6.993, 19.369], [9.662, 10.496, 16.476], [1.995, 7.615, 14.668], [10.111, 2.091, 9.998], [2.654, 8.628, 17.298], [2.779, 3.731, 15.659], [9.549, 0.334, 14.881], [8.006, 6.154, 17.453], [6.161, 1.143, 17.952], [0.617, 0.39, 16.829], [8.908, 6.75, 16.097], [5.582, 10.199, 17.842], [3.96, 4.287, 16.431], [3.25, 8.783, 15.667], [1.878, 0.103, 19.375], [9.755, 1.829, 12.439], [7.861, 8.643, 19.822], [4.556, 10.002, 19.028], [3.395, 2.626, 14.707], [3.009, 10.375, 14.624], [8.705, 0.924, 17.225], [10.488, 6.301, 16.372], [6.75, 9.244, 18.16], [8.613, 10.276, 19.618], [4.87, 9.967, 16.534], [7.134, 9.192, 12.543], [3.608, 1.858, 17.697]]}, "structure_after_r2SCAN": {"cell_angstrom": [10.5, 10.5, 30.0], "elements": "Si O O O O O Si O O O O O Si Si O Si O O O Si O O O Si O Si Si Si O O Si Si O Si Si Si O O O Si Si O Si O O Si O O O O O Si O Si O O O O Si O Si O Si O O O O O O O O O O O O O O O Hf Hf O O O O O Hf Hf Hf Hf O O O O O O O Hf O Hf Hf O Hf O Hf Hf O O O O O Hf O O O O O O Hf O O O Hf O O Hf Hf O Hf O O Hf O Hf Hf O Hf O O O O O O Hf Hf Mo P O O P O O O P O O O O Mo P O Mo O O Mo O O O O O O O O O O", "tags": "110111110011111110000100100001110110001000001000001010101010001011100111111222121221212111212211212222212221112112122112121111122212212211122211111111111111111111111111111111", "positions_angstrom": [[1.16, 4.835, 11.242], [7.084, 3.241, 15.859], [5.498, 1.942, 7.576], [5.482, 7.245, 11.302], [10.241, 4.96, 10.516], [3.526, 7.852, 9.784], [2.482, 6.75, 9.214], [1.454, 1.488, 13.912], [8.62, 5.064, 6.476], [3.021, 6.167, 7.782], [3.713, 1.276, 12.372], [7.809, 3.905, 10.753], [4.941, 8.435, 10.323], [6.666, 3.365, 11.796], [3.743, 6.062, 12.864], [8.111, 3.575, 14.682], [5.518, 4.538, 11.752], [2.45, 4.68, 5.573], [6.457, 4.384, 7.805], [3.416, 8.642, 6.037], [3.221, 0.674, 7.216], [8.302, 5.842, 8.981], [1.993, 8.897, 6.833], [6.089, 3.212, 6.753], [4.814, 7.415, 15.122], [8.752, 9.887, 7.098], [2.376, 6.126, 6.267], [6.188, 8.374, 7.588], [5.011, 3.895, 5.75], [3.96, 1.555, 9.693], [2.395, 6.011, 13.745], [4.641, 1.038, 11.089], [9.232, 0.253, 5.798], [8.673, 5.218, 10.403], [10.336, 1.466, 13.965], [0.744, 7.982, 7.359], [3.233, 3.182, 7.568], [9.786, 8.64, 7.27], [1.077, 7.52, 8.892], [7.53, 5.58, 7.592], [8.826, 3.444, 6.377], [0.48, 1.343, 7.416], [0.002, 1.269, 5.856], [3.533, 9.895, 5.006], [2.489, 4.689, 14.688], [3.462, 3.5, 5.969], [7.404, 2.807, 5.906], [4.726, 8.61, 6.97], [8.807, 0.345, 8.417], [3.287, 2.171, 5.062], [1.495, 0.66, 11.018], [3.953, 1.818, 8.117], [1.346, 3.2, 11.449], [2.821, 0.724, 5.609], [1.907, 2.901, 16.284], [9.991, 2.781, 5.449], [5.996, 1.956, 11.316], [9.069, 2.975, 7.919], [5.218, 6.009, 12.322], [6.768, 6.92, 7.17], [9.789, 1.638, 8.476], [0.836, 6.633, 6.429], [3.031, 1.144, 13.821], [7.237, 9.408, 6.924], [4.859, 9.918, 10.964], [2.262, 5.515, 10.254], [9.49, 2.656, 14.643], [3.229, 7.18, 5.356], [1.272, 0.677, 5.095], [8.428, 6.451, 11.47], [7.349, 3.303, 13.245], [6.074, 8.53, 9.175], [2.099, 3.134, 18.992], [1.881, 6.56, 19.006], [9.507, 1.479, 20.961], [10.645, 4.919, 24.636], [2.588, 4.925, 24.676], [8.156, 3.177, 22.868], [2.116, 1.39, 17.861], [1.44, -0.33, 24.256], [7.187, 6.685, 19.197], [10.682, 3.169, 22.679], [2.589, 8.418, 24.676], [9.502, 5.058, 20.948], [5.389, 4.931, 24.617], [0.726, -0.043, 20.542], [4.02, 8.424, 23.141], [0.577, 3.013, 20.498], [3.08, 4.884, 19.424], [4.281, 8.451, 20.954], [5.391, 1.43, 24.619], [9.6, 6.934, 19.007], [10.682, 6.671, 22.68], [5.43, 6.676, 22.659], [8.689, 5.143, 14.676], [6.927, 1.204, 20.283], [9.273, 4.927, 23.164], [1.578, 4.853, 20.821], [9.272, 1.427, 23.163], [1.44, 6.672, 24.258], [8.158, 6.679, 22.868], [6.681, -0.321, 24.251], [5.389, 8.428, 24.615], [3.019, 8.288, 19.274], [1.441, 3.17, 24.258], [2.902, -0.329, 22.858], [5.43, 3.174, 22.663], [1.218, 5.623, 12.667], [7.194, 3.147, 18.719], [4.303, 4.934, 21.044], [6.682, 3.178, 24.251], [9.633, 3.384, 18.973], [6.878, 8.599, 20.636], [7.829, 4.929, 24.68], [1.666, 1.472, 21.198], [2.904, 3.174, 22.861], [10.645, 8.427, 24.635], [8.69, 1.499, 18.938], [4.762, 3.615, 18.918], [2.591, 1.42, 24.675], [1.462, 8.44, 20.652], [6.682, 6.678, 24.248], [6.834, 4.804, 20.722], [9.361, 8.131, 21.078], [5.663, 6.616, 20.552], [8.309, 4.909, 19.312], [4.466, 1.455, 20.994], [4.021, 1.423, 23.144], [7.832, 1.43, 24.686], [8.154, -0.32, 22.869], [5.803, 3.041, 20.528], [7.829, 8.43, 24.681], [4.02, 4.926, 23.143], [5.532, -0.184, 20.63], [2.901, 6.674, 22.856], [9.272, 8.429, 23.162], [10.815, 1.252, 18.95], [9.769, 8.63, 16.331], [8.973, 7.651, 14.126], [5.429, -0.323, 22.662], [10.649, 1.421, 24.632], [10.68, -0.333, 22.676], [0.482, 6.615, 20.567], [5.618, 2.719, 17.277], [7.778, 7.418, 12.867], [0.61, 1.799, 11.205], [6.386, 6.36, 13.44], [4.37, 6.607, 19.07], [10.076, 10.159, 16.213], [2.281, 7.448, 14.491], [10.204, 2.075, 9.961], [3.059, 8.326, 17.073], [3.064, 3.52, 15.552], [9.89, 0.042, 14.648], [8.442, 5.866, 17.135], [6.583, 0.806, 17.605], [1.039, 0.001, 16.532], [9.356, 6.547, 15.848], [6.031, 9.853, 17.532], [4.233, 4.079, 16.335], [3.629, 8.551, 15.452], [2.349, -0.275, 19.095], [10.023, 1.63, 12.336], [8.344, 8.259, 19.518], [5.018, 9.646, 18.72], [3.705, 2.454, 14.578], [3.355, 10.179, 14.442], [9.128, 0.563, 16.978], [10.914, 6.011, 16.086], [7.191, 8.888, 17.823], [9.079, 9.891, 19.307], [5.293, 9.624, 16.226], [7.377, 8.968, 12.375], [4.027, 1.525, 17.333]]}, "run_times": ["melt and quench of 2 cells with the learned potential PET-MAD, 64 runs (174 atoms): 2,265 to 5,448 s each on 4 vCPUs (AMD EPYC, Intel Xeon).", "r²SCAN relaxation, 127 runs (174 atoms): 117 to 1,138 s each on 16 vCPUs (AMD EPYC, Intel Xeon).", "HSE06 single point, 4 runs (174 atoms): 547 to 857 s each on 16 vCPUs (AMD EPYC)."]}